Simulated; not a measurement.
{"formula": "ZnSnSbP", "space_group": "Cc", "property": "Seebeck coefficient against doping and temperature", "of": {"carriers": "electrons"}, "method": {"name": "Boltzmann equation at a constant relaxation time, on HSE06's bands with spin–orbit coupling, as our own script fitted them to its levels and r²SCAN's", "program": "The DFT code and BoltzTraP2 26.3.1", "known_error": "In our tests on 16 doped crystals with gaps under 1 eV in r²SCAN, it missed 66 measured coefficients by 20 μV/K in the median, and nine in ten by under 70."}, "notes": ["BoltzTraP2 interpolated the bands from 760 k-points that symmetry leaves distinct, and misses further points near the edges by about 3 meV.", "Each mass is that of one parabolic band with as many electrons and the same conductivity or Seebeck coefficient. Those are of the electrons alone, and count the undoped crystal's own among them.", "The values without an axis are for grains of all orientations side by side. In so low a symmetry the axes are the conductivity's principal ones, which are found anew at each doping and temperature.", "While one sign of carrier conducts, the coefficient depends on how the relaxation time changes with energy, and not on its length. The second set of values has scattering in proportion to the density of states, which in doped crystals missed measurements by more, nearly always falling short, and sometimes had the wrong sign.", "Doping only moves the Fermi level in the static crystal's bands, which is crude at 10²¹ per cm³. Phonon drag and polarons are left out, and whether the crystal can be so doped or so heated isn't calculated.", "The remaining notes are on the crystal's structure and ground state.", "Without spin–orbit coupling, a narrow gap in r²SCAN+rVV10 of a compound of Sb, Te, Hg or Tl can be too wide as well as too narrow."], "caution": "Some of these results are doubtful; see the notes after them.", "structure": {"cell": {"a": 8.429, "b": 8.431, "c": 7.268, "beta": 125.34}, "sites": [["Zn", "4a", 0, 0.1494, 0], ["Sn", "4a", 0.0378, 0.3886, 0.5008], ["Sb", "4a", 0.1316, 0.1097, 0.7513], ["P", "4a", 0.1564, 0.3652, 0.2499]], "relaxed_in": "r²SCAN+rVV10", "starting_structure": "a calculated one from the Open Quantum Materials Database"}, "values": {"net_doping_per_cm3": [1e+18, 1e+19, 1e+20, 1e+21], "seebeck_coefficient_microvolt_per_K": {"300 K": [-298, -158, -84, -42], "600 K": [-474, -293, -165, -80], "900 K": [-579, -398, -233, -112]}, "seebeck_coefficient_with_scattering_by_density_of_states_microvolt_per_K": {"300 K": [-159, -47, -3, -7], "600 K": [-304, -131, -30, -11], "900 K": [-400, -218, -73, -17]}, "seebeck_coefficient_by_axis_microvolt_per_K": {"best conducting": {"300 K": [-301, -158, -81, -41], "600 K": [-471, -289, -159, -78], "900 K": [-567, -390, -226, -110]}, "second": {"300 K": [-306, -157, -79, -43], "600 K": [-471, -288, -161, -83], "900 K": [-580, -395, -232, -117]}, "third": {"300 K": [-278, -158, -98, -43], "600 K": [-489, -313, -182, -81], "900 K": [-603, -417, -247, -111]}}, "conductivity_over_relaxation_time_1e18_per_ohm_m_s": {"300 K": [0.22, 1.8, 14, 85], "600 K": [0.16, 1.5, 12, 81], "900 K": [0.12, 1.2, 11, 75]}, "conductivity_over_relaxation_time_by_axis_1e18_per_ohm_m_s": {"best conducting": {"300 K": [0.3, 2.6, 19, 110], "600 K": [0.22, 2.1, 16, 100], "900 K": [0.16, 1.6, 14, 95]}, "second": {"300 K": [0.23, 2.0, 14, 87], "600 K": [0.17, 1.6, 12, 82], "900 K": [0.13, 1.2, 11, 77]}, "third": {"300 K": [0.13, 0.95, 8.4, 61], "600 K": [0.092, 0.87, 7.8, 58], "900 K": [0.078, 0.76, 7.0, 54]}}, "undoped_seebeck_coefficient_microvolt_per_K": {"600 K": -242, "900 K": -175}, "undoped_seebeck_coefficient_with_scattering_by_density_of_states_microvolt_per_K": {"600 K": -446, "900 K": -218}, "undoped_seebeck_coefficient_by_axis_microvolt_per_K": {"best conducting": {"600 K": -17, "900 K": -22}, "second": {"600 K": -505, "900 K": -332}, "third": {"600 K": -567, "900 K": -388}}, "undoped_conductivity_over_relaxation_time_1e18_per_ohm_m_s": {"600 K": 0.00049, "900 K": 0.021}, "undoped_conductivity_over_relaxation_time_by_axis_1e18_per_ohm_m_s": {"best conducting": {"600 K": 0.00082, "900 K": 0.033}, "second": {"600 K": 0.00042, "900 K": 0.018}, "third": {"600 K": 0.00023, "900 K": 0.011}}, "undoped_carriers_of_each_sign_per_cm3": {"600 K": 1900000000000000.0, "900 K": 1e+17}, "fermi_level_above_the_conduction_band_bottom_eV": {"300 K": [-0.01, 0.07, 0.21, 0.43], "600 K": [-0.11, 0.01, 0.17, 0.41], "900 K": [-0.26, -0.08, 0.12, 0.38]}, "conductivity_mass_in_electron_masses": {"300 K": [0.13, 0.15, 0.21, 0.33], "600 K": [0.18, 0.19, 0.23, 0.35], "900 K": [0.23, 0.24, 0.27, 0.37]}, "seebeck_mass_in_electron_masses": {"300 K": [0.22, 0.3, 0.63, 1.4], "600 K": [0.43, 0.48, 0.75, 1.4], "900 K": [0.71, 0.73, 0.91, 1.4]}, "highest_power_factor_over_relaxation_time_1e10_W_per_m_K2_s": {"300 K": 16, "600 K": 53, "900 K": 96}, "doping_at_that_power_factor_per_cm3": {"300 K": 6e+20, "600 K": 8e+20, "900 K": 9e+20}, "seebeck_coefficient_at_that_power_factor_microvolt_per_K": {"300 K": -51, "600 K": -90, "900 K": -120}, "with_a_coefficient_of_at_least_100_microvolt_per_K": {"highest_power_factor_over_relaxation_time_1e10_W_per_m_K2_s": {"300 K": 7.2, "600 K": 52}, "doping_at_that_power_factor_per_cm3": {"300 K": 5e+19, "600 K": 6e+20}, "seebeck_coefficient_at_that_power_factor_microvolt_per_K": {"300 K": -101, "600 K": -101}}, "gap_of_these_bands_eV": 0.91}, "ground_state": {"method": "r²SCAN+rVV10", "program": "dft", "energy_above_hull_meV_per_atom": 24, "magnetic_order": "none"}, "notes_on_the_results": {"notes": ["The bands are r²SCAN's, corrected by a fit to HSE06's own levels at 55 k-points. Near the edges the fit misses a point that is left out of it by about 5 meV, on average.", "The bands have a gap of 0.91 eV, against a gap of 0.53 eV in r²SCAN with spin–orbit coupling. HSE06 was made self-consistent on a thin k-mesh, which can widen a narrow gap by about 0.05 eV.", "Within 0.3 eV of their bottom, the conduction bands have minima at Γ (one valley), at the zone-boundary point k = (0, 1, 0) (one valley, 0.04 eV higher), at the zone-boundary point k = (1, 0, −0.5) (one valley, 0.11 eV higher), at a point near k = (0, 0, 0.45) (2 valleys, in one spin–orbit branch, 0.23 eV higher) and further off at other points. Here k is in the reciprocal axes of the conventional cell. Valleys with a barrier of under 15 meV between them count as one. Where the coupling parts the spins, a valley that is named for a point may lie beside it.", "The undoped crystal's own electrons and holes change the coefficient by 10 μV/K or more up to 10¹⁸ per cm³ at 900 K, and the second set's often at heavier doping and lower temperature too. Those values hang on the gap, and on giving electrons and holes the same relaxation time.", "The undoped values hang on the gap, and the coefficient above all on the assumption that electrons and holes have the same relaxation time. At 600 K they hold only for a perfect crystal, since a real one's defects can outnumber so few carriers. At 300 K the gap is too wide for the sums to give them.", "The highest power factor is sought among the dopings of 10¹⁷ to 10²¹ per cm³ that give the coefficient the carriers' own sign, and leave the Fermi level within 0.5 eV of the gap. At 300 and 600 K its coefficient is under 100 μV/K in size, so the carriers' own conduction of heat would leave a poor thermoelectric."]}, "run_times": {"this_property": ["r²SCAN single point, 2 runs (8 atoms): 9 s (48 k-points) and 14 s (200 k-points) on 4 vCPUs (Intel Xeon).", "r²SCAN single point with band energies (8 atoms, 120 k-points, bands at 172 k-points): 23 s on 4 vCPUs (AMD EPYC 9R45).", "r²SCAN single point with band energies (8 atoms, 120 k-points, bands at 15 k-points): 3 s on one H100 GPU.", "r²SCAN+SOC single point with band energies, 10 runs (8 atoms, 100 k-points): from 14 s (bands at 8 k-points) to 53 s (bands at 129 k-points) on 16 vCPUs (AMD EPYC), summing to 5.3 min.", "Gaussian-process model of a hybrid's correction to the bands, 3 runs: 4 to 5 s each on 4 vCPUs (AMD EPYC), summing to 13 s.", "HSE06+SOC single point with band energies, 2 runs (8 atoms, 16 k-points, light settings): 2.9 min (bands at 20 k-points) and 6.0 min (bands at 27 k-points) on 16 vCPUs (AMD EPYC).", "BoltzTraP2, band interpolation and Boltzmann transport (8 atoms, 16 bands, 760 irreducible k-points): 39 s on 4 vCPUs (AMD EPYC).", "BoltzTraP2, band interpolation and search for valleys (8 atoms, 16 bands, 760 irreducible k-points): 33 s on 4 vCPUs (AMD EPYC).", "Together these used 4.0 vCPU-hours and 3 s of an H100."]}}